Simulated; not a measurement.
{"formula": "Pt4Cd3Al", "space_group": "P4/mmm", "property": "plasma frequency and Fermi velocity", "method": {"name": "r²SCAN", "program": "The DFT code and BoltzTraP2 26.3.1", "known_error": "In our tests on 28 metals, its plasma frequencies missed the measured ones by 13% in the median and were mostly too high, most of all in the magnets Fe and FeSn, at 1.7 and 2.6 times the measured."}, "notes": ["BoltzTraP2 interpolated the bands from 156 irreducible k-points. The sums over the Fermi surface are at 300 K, without spin–orbit coupling. The plasma frequency is Drude's, unscreened. All electrons are taken to have one mean free path λ, which isn't calculated. Correlations that make electrons heavier are left out."], "structure": {"cell": {"a": 2.938, "c": 15.133}, "sites": [["Pt", "2g", 0, 0, 0.1295], ["Pt", "2g", 0, 0, 0.3969], ["Cd", "1c", 0.5, 0.5, 0], ["Cd", "2h", 0.5, 0.5, 0.2581], ["Al", "1d", 0.5, 0.5, 0.5]], "relaxed_in": "r²SCAN", "starting_structure": "a calculated one from the Alexandria database"}, "values": {"plasma_frequency_eV": 6.19, "rms_fermi_velocity_1e5_m_per_s": 9.55, "resistivity_times_mean_free_path_1e-16_ohm_m2": 13.4, "lowest_plasma_frequency_eV": 5.96, "highest_plasma_frequency_eV": 6.63, "resistivity_times_mean_free_path_along_best_axis_1e-16_ohm_m2": 12.7, "resistivity_times_mean_free_path_along_worst_axis_1e-16_ohm_m2": 13.7}, "ground_state": {"method": "r²SCAN", "program": "dft", "energy_above_hull_meV_per_atom": 0, "magnetic_order": "none"}, "notes_on_the_results": {"notes": ["The plasma frequency is 5.96 eV in the ab plane and 6.63 along c, with a root mean square of 6.19. On their own k-mesh, these sums have 0.26 states per eV and atom at the Fermi level.", "The resistivity times λ is 13.7 × 10⁻¹⁶ Ω m² in the ab plane and 12.7 along c, with a harmonic mean of 13.4."]}, "run_times": {"this_property": ["r²SCAN single point with band energies, 2 runs (8 atoms, 507 k-points): 7 s (bands at 77 k-points) and 41 s (bands at 156 k-points) on 4 vCPUs.", "r²SCAN single point with band energies (8 atoms, 507 k-points, bands at 320 k-points): 15 s on 16 vCPUs (Intel Xeon).", "BoltzTraP2, band interpolation and Boltzmann transport, 2 runs (8 atoms, 9 bands): 13 s (156 irreducible k-points) and 15 s (77 irreducible k-points) on 4 vCPUs (AMD EPYC).", "Together these used 9.1 vCPU-minutes."]}}